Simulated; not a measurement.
{"formula": "Fe2PdPt", "space_group": "P4/mmm", "property": "relaxed structure and formation energy", "method": {"name": "r²SCAN", "program": "dft", "known_error": "On magnetic metals in our tests, it missed measured formation enthalpies by 0.08 eV per atom and volumes by 2% on average. Its competing phases and elements may have used any of our builds. Put on one zero, their energies agreed within 0.13 meV per atom in nine of ten, but about one magnetic run in fifty ended in another state."}, "notes": ["A learned potential took the relaxation's first steps, and DFT finished it. No distortion of lower symmetry was looked for, except any that an order of spins or orbitals brings, so the crystal may be unstable against one.", "The values with spin–orbit coupling rest on a further run, with no atom moved and the spins started along c. All the others leave it out.", "The hull is built from a list of measured and predicted phases of these elements, in the same method. Most of those were relaxed by a learned potential and then loosely by DFT, which in a few left the potential's cell as it was.", "In our tests the cohesive energies of 22 transition metals missed by 0.4 eV per atom on average, and a compound carries its elements' errors in proportion.", "The states at the Fermi level are averaged over about 0.1 eV.", "The formation energy is relative to ferromagnetic bcc Fe, fcc Pd (ferromagnetic in r²SCAN, unlike the real metal; the moments lower that metal by about 10 meV per Pd atom) and fcc Pt.", "r²SCAN puts the magnetic metals Cr, Fe and Co too low in energy beside many of their compounds, so one that has been made can seem unstable, most of all where that element is among its competing phases. In our tests, the formation energies of CoSb, Co₂P, Zr₂Co, HfCo₂, FeGe, FeSi and Cr₃Si lay about 0.1 to 0.2 eV per atom above measured ones, but those of Pt's alloys with Cr or Fe (CrPt₃, FePt, FePt₃ and Fe₃Pt) lay about as far below.", "r²SCAN can give a metal moments that are too large, or that the real one lacks, and can choose the wrong order."], "structure": {"cell": {"a": 3.856, "c": 3.713}, "sites": [["Fe", "2e", 0, 0.5, 0.5], ["Pd", "1a", 0, 0, 0], ["Pt", "1c", 0.5, 0.5, 0]], "relaxed_in": "r²SCAN", "before_relaxation": {"source": "a calculated one from the Alexandria database", "space_group": "P4/mmm", "cell": {"a": 3.862, "c": 3.752}, "sites": [["Fe", "2e", 0, 0.5, 0.5], ["Pd", "1a", 0, 0, 0], ["Pt", "1c", 0.5, 0.5, 0]]}}, "values": {"formation_energy_eV_per_atom": -0.239, "energy_above_hull_meV_per_atom": 1, "cohesive_energy_eV_per_atom": 5.02, "band_gap_eV": 0.0, "states_at_fermi_level_per_eV_per_atom": 0.61, "unenhanced_sommerfeld_coefficient_mJ_per_K2_per_mol_of_atoms": 1.43, "density_g_per_cm3": 12.43, "volume_Å3_per_atom": 13.8, "magnetic_order": "ferromagnetic", "kind_of_order_is_decided_in_this_method": true, "net_moment_μB_per_formula_unit": 7.11, "formation_energy_with_spin_orbit_eV_per_atom": -0.231, "band_gap_with_spin_orbit_eV": 0.0, "states_at_fermi_level_with_spin_orbit_per_eV_per_atom": 0.63, "dimensions_of_bonding": 3, "is_polar": false, "nearest_neighbours_Å": {"Fe–Pd": 2.68, "Fe–Pt": 2.68}, "neighbours": {"Fe": "4 Pd at 2.68 Å, 4 Pt at 2.68 Å and 4 Fe at 2.73 Å [cuboctahedron]", "Pd": "8 Fe at 2.68 Å and 4 Pt at 2.73 Å [cuboctahedron]", "Pt": "8 Fe at 2.68 Å and 4 Pd at 2.73 Å [cuboctahedron]"}, "shortest_distances_of_other_pairs_Å": {"Pd–Pd": 3.71, "Pt–Pt": 3.71}, "lowest_mixture_of_other_formulas": [{"formula": "FePd2", "space_group": "I4/mmm", "share_of_atoms": 0.375, "formation_energy_eV_per_atom": -0.161, "structure_is_from": "Alexandria"}, {"formula": "FePt", "space_group": "P4/mmm", "share_of_atoms": 0.375, "formation_energy_eV_per_atom": -0.341, "structure_is_from": "the Materials Project"}, {"formula": "Fe3Pt", "space_group": "Pm-3n", "share_of_atoms": 0.25, "formation_energy_eV_per_atom": -0.207, "structure_is_from": "Alexandria"}], "energy_above_that_mixture_meV_per_atom": 1}, "notes_on_the_results": {"notes": ["The Fe₃Pt in the mixture lies 52 meV per atom below a measured form, which is in space group Pm-3m (COD 1523353).", "Another structure of this formula, one from Alexandria in space group Cmmm, lies 3 meV per atom below the crystal, which counts as a tie, and has nearly the same volume."]}, "run_times": {"relaxation_and_ground_state": ["The learned potential PET-OMat, first guess at the structure, which DFT may not use (4 atoms): 12 s on 4 vCPUs (AMD EPYC).", "r²SCAN single point, 17 runs: from 6 s (4 atoms, 588 k-points, light settings) to 40 s (8 atoms, 810 k-points, spin-polarised) on 4 vCPUs (AMD EPYC), summing to 4.3 min.", "r²SCAN single point (16 atoms, 392 k-points, spin-polarised): 20 s on 16 vCPUs (AMD EPYC).", "r²SCAN relaxation (4 atoms, 686 k-points, spin-polarised, 5 steps): 18 s on 4 vCPUs (AMD EPYC).", "r²SCAN relaxation, 3 runs (spin-polarised): from 13 s (4 atoms, 3,744 k-points, 4 steps) to 20 s (16 atoms, 196 k-points, 5 steps) on 16 vCPUs (AMD EPYC), summing to 46 s.", "r²SCAN single point (4 atoms, 588 k-points, spin-polarised, light settings): 2.0 min on 4 vCPUs (AMD EPYC).", "r²SCAN relaxation, with its SCF unconverged (4 atoms, 640 k-points, spin-polarised): 28 s on 16 vCPUs (AMD EPYC).", "r²SCAN relaxation, 2 runs (4 atoms, spin-polarised): 24 s (686 k-points, 2 steps) and 4.4 min (640 k-points, 8 steps) on 16 vCPUs (AMD EPYC).", "r²SCAN single point with band energies (4 atoms, 3,744 k-points, bands at 322 k-points, spin-polarised): 12 s on 16 vCPUs (AMD EPYC).", "r²SCAN single point with density of states (4 atoms, 2,662 k-points, spin-polarised): 43 s on 4 vCPUs (AMD EPYC).", "r²SCAN+SOC single point with density of states (4 atoms, 2,662 k-points): 19 s on 16 vCPUs (AMD EPYC).", "Together these used 2.3 vCPU-hours."]}}